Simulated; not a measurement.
{"formula": "ZrRhAu2", "space_group": "I-4m2", "property": "Mössbauer parameters", "of": {"nucleus": "197Au"}, "method": {"name": "r²SCAN", "program": "dft", "known_error": "Those of linear gold(I) were 11 to 38% too small, and those of square-planar gold(III) up to 1.9 mm/s off, most of all where the measured one is near zero."}, "notes": ["Spin–orbit coupling is left out, which can move the gradients at and beside Au. In our tests it moved some heavy elements' by next to nothing, and Bi's in Bi₂Se₃ by over half.", "The line was fitted to shifts from −1.47 to +2.45 mm/s, so one outside that range may be further off."], "caution": "The crystal's structure or ground state is in some doubt; see the notes after the results.", "values": {"sites": {"Au1": {"isomer_shift_mm_per_s": null, "quadrupole_splitting_mm_per_s": -1.85, "Vzz_1e21_V_per_m2": -17.4, "asymmetry": 0, "Vzz_axis": "along c"}, "Au2": {"isomer_shift_mm_per_s": null, "quadrupole_splitting_mm_per_s": 0.61, "Vzz_1e21_V_per_m2": 5.78, "asymmetry": 0, "Vzz_axis": "along c"}}}, "structure": {"cell": {"a": 4.077, "c": 8.197}, "sites": [["Zr", "2a", 0, 0, 0], ["Rh", "2c", 0, 0.5, 0.25], ["Au", "2b", 0, 0, 0.5], ["Au", "2d", 0, 0.5, 0.75]], "relaxed_in": "r²SCAN", "starting_structure": "a calculated one from the Alexandria database"}, "ground_state": {"method": "r²SCAN", "program": "dft", "energy_above_hull_meV_per_atom": 11, "magnetic_order": "none"}, "notes_on_the_results": {"notes": ["The parameters are for atoms at rest. Velocities are for the γ ray of 77.3 keV. The splitting has the sign of eQVzz, for the ground level's tabulated quadrupole moment Q of +547 mb (Stone, IAEA, INDC(NDS)-0833, 2021). A site's number counts its element's sites in the structure's order.", "At Au1 the isomer shift comes out as +3.41 mm/s.", "At Au2 the isomer shift comes out as +3.13 mm/s.", "By Löwdin's projections in the DFT code, Au1's d orbitals hold 9.60 electrons, and dxy + dx²−y² − (dxz + dyz)/2 − dz² is −0.06, with z along the axis of Vzz; Au2's d orbitals hold 9.56 electrons, and dxy + dx²−y² − (dxz + dyz)/2 − dz² is +0.01, with z along the axis of Vzz. These counts move charge from anions to cations, so they compare only between sites with like neighbours, and to about 0.03 electron. A positive imbalance makes Vzz more positive, but uneven p orbitals, which aren't counted, often outweigh it.", "The isomer shift is against a source in Pt, from the density at the nucleus by a straight line that is fitted to the measured shifts of 12 sites. It misses those by nearly a fifth of their range, so the shift isn't given as a value.", "The remaining notes are on the crystal's structure and ground state.", "Another structure of this formula, one built by analogy with a form of HfRhAu₂, in space group P4/nmm, lies 10 meV per atom below the crystal."]}, "run_times": {"this_property": ["r²SCAN single point with electric field gradients (4 atoms, 16,000 k-points): 1.9 min on 4 vCPUs (Intel Xeon).", "r²SCAN single point with electric field gradients on a coarser k-mesh as a check (4 atoms, 5,488 k-points): 84 s on 4 vCPUs (Intel Xeon).", "r²SCAN single point (4 atoms, 3,200 k-points): 37 s on 4 vCPUs (Intel Xeon).", "Together these used 15 vCPU-minutes."]}}